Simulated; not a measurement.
{"formula": "C24H26Co", "space_group": "P-1", "property": "orbital make-up of the electronic states", "method": {"name": "r²SCAN+rVV10, with Löwdin's projections of the states", "program": "our DFT code", "known_error": "In our tests on 61 crystals, our DFT code and VASP agreed within 0.05 eV on a centre and 1 point on a share nine times in ten, but another choice of orbitals often changes a share by 10 to 60% of itself, and typically moves a centre by 0.1 eV, or by 0.3 for an early metal's d and 0.7 for a metal's p."}, "notes": ["Our DFT code projects the states on free atoms' orbitals, made orthogonal by Löwdin's method, and our own script averages over energy, so counts and shares are approximate.", "A shell's centre is the mean energy of the middle 80% of its filled states, over all its element's atoms, and its marks are the means around their 10% and 90% points. Its count includes its share of the bonds, so a formally empty shell has one too.", "Energies are from the valence-band top, and states are counted down to −12 eV, or −17 for C 2p. A shell may have gaps between its marks, so its centre is a mean and needn't be a level. Weight in a distant band can pull a mark far out, and the centre too.", "The shares of the highest filled and the lowest empty state are means over any states that are degenerate with them. Those within 0.3 eV can differ, since a flatter band nearby can outweigh that state.", "The rest of the states lies in shells that aren't named, such as most elements' outer s, or in no orbital, as between the atoms. Most metals' empty p shells aren't projected on, so their neighbours' counts and shares take in part of that weight.", "The remaining notes are on the crystal's structure and ground state.", "Without a U, the gap in r²SCAN+rVV10 of a compound with moments on an open d shell can be several times too narrow.", "r²SCAN+rVV10 can choose the wrong magnetic order, or give one to a crystal that really has none."], "caution": "The crystal's structure or ground state is in some doubt; see the notes after the results.", "structure": {"cell": {"a": 7.341, "b": 7.69, "c": 8.722, "alpha": 82.96, "beta": 69.84, "gamma": 85.72}, "sites": [["Co", "1a", 0, 0, 0], ["C", "2i", 0.0346, 0.7436, 0.3194], ["C", "2i", 0.0426, 0.281, 0.932], ["C", "2i", 0.0431, 0.7729, 0.8941], ["C", "2i", 0.0813, 0.7746, 0.1477], ["C", "2i", 0.1345, 0.3442, 0.5939], ["C", "2i", 0.1645, 0.8038, 0.4005], ["C", "2i", 0.2176, 0.364, 0.8398], ["C", "2i", 0.2249, 0.8492, 0.865], ["C", "2i", 0.2399, 0.8647, 0.0216], ["C", "2i", 0.2577, 0.3956, 0.6719], ["C", "2i", 0.3501, 0.4134, 0.923], ["C", "2i", 0.3685, 0.9104, 0.7025], ["H", "2i", 0.0138, 0.2538, 0.1992], ["H", "2i", 0.118, 0.7561, 0.5305], ["H", "2i", 0.1658, 0.9474, 0.3895], ["H", "2i", 0.172, 0.3754, 0.462], ["H", "2i", 0.2758, 0.5001, 0.0178], ["H", "2i", 0.3152, 0.7575, 0.3443], ["H", "2i", 0.2968, 0.975, 0.619], ["H", "2i", 0.3582, 0.9231, 0.0415], ["H", "2i", 0.3882, 0.4642, 0.5986], ["H", "2i", 0.4022, 0.2975, 0.9844], ["H", "2i", 0.4649, 0.0041, 0.7161], ["H", "2i", 0.4767, 0.48, 0.8359], ["H", "2i", 0.4582, 0.8005, 0.6437]], "relaxed_in": "r²SCAN+rVV10", "starting_structure": "a measured one from the Crystallography Open Database"}, "values": {"filled_shells": {"Co 3d": {"electrons_per_atom": 7.6, "centre_eV": -1.88, "lower_mark_eV": -4.5, "upper_mark_eV": -0.7}, "C 2p": {"electrons_per_atom": 3.1, "centre_eV": -6.62, "lower_mark_eV": -12.0, "upper_mark_eV": -2.9}, "H 1s": {"electrons_per_atom": 0.6, "centre_eV": -6.66, "lower_mark_eV": -9.9, "upper_mark_eV": -4.6}}, "shares_within_0.3_eV_of_the_valence_band_top_percent": {"C 2p": 60, "Co 3d": 35, "H 1s": 2, "the rest": 3}, "shares_within_0.3_eV_of_the_conduction_band_bottom_percent": {"C 2p": 51, "Co 3d": 43, "H 1s": 2, "the rest": 4}, "shares_of_the_highest_filled_state_percent": {"C 2p": 60, "Co 3d": 35, "H 1s": 2, "the rest": 2}, "shares_of_the_lowest_empty_state_percent": {"Co 3d": 45, "C 2p": 45, "H 1s": 4, "the rest": 6}, "other_spins_edge_below_the_valence_band_top_eV": 0.69, "other_spins_edge_above_the_conduction_band_bottom_eV": 0.05, "top_and_bottom_have_opposite_spins": true}, "ground_state": {"method": "r²SCAN+rVV10", "program": "our DFT code", "energy_above_hull_meV_per_atom": 123, "magnetic_order": "ferromagnetic", "kind_of_order_is_decided_in_this_method": false}, "notes_on_the_results": {"notes": ["The remaining notes are on the crystal's structure and ground state.", "Its volume ends 5% smaller than in the measured structure from which it began. The calculation leaves out thermal and zero-point expansion.", "The magnetic order is undecided, since the lowest states are too close to rank with confidence. The spins lie 7.3 Å or more apart and hardly couple, so they would be paramagnetic at all but the lowest temperatures.", "The gap depends on the order: in r²SCAN+rVV10 and on the same k-points, another state, with opposed spins and no net moment, has a gap that is 0.08 eV wider."]}, "run_times": {"this_property": ["Our DFT code, r²SCAN+rVV10 single point with density of states (51 atoms, 48 k-points, 448-point k-mesh for the density of states, spin-polarised): 3.1 min on 16 vCPUs (AMD EPYC)."]}}